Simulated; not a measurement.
{"formula": "Na2ZrMo3O12", "space_group": "C2/c", "property": "orbital make-up of the electronic states", "method": {"name": "r²SCAN, with Löwdin's projections of the states", "program": "our DFT code", "known_error": "In our tests on 61 crystals, our DFT code and VASP agreed within 0.05 eV on a centre and 1 point on a share nine times in ten, but another choice of orbitals often changes a share by 10 to 60% of itself, and typically moves a centre by 0.1 eV, or by 0.3 for an early metal's d and 0.7 for a metal's p."}, "notes": ["Our DFT code projects the states on free atoms' orbitals, made orthogonal by Löwdin's method, and our own script averages over energy, so counts and shares are approximate.", "A shell's centre is the mean energy of the middle 80% of its filled states, over all its element's atoms, and its marks are the means around their 10% and 90% points. Its count includes its share of the bonds, so a formally empty shell has one too.", "What a shell has below the lowest energy that is counted, as in the 2s bands of N, O and F, is left out, so its count can be short.", "Energies are from the valence-band top, and states are counted down to −12 eV. A shell may have gaps between its marks, so its centre is a mean and needn't be a level. Weight in a distant band can pull a mark far out, and the centre too.", "The shares of the highest filled and the lowest empty state are means over any states that are degenerate with them. Those within 0.3 eV can differ, since a flatter band nearby can outweigh that state.", "The rest of the states lies in shells that aren't named, such as most elements' outer s, or in no orbital, as between the atoms. Most metals' empty p shells aren't projected on, so their neighbours' counts and shares take in part of that weight.", "The remaining notes are on the crystal's structure and ground state.", "A real form can lie above another if it is made at high pressure or temperature. DFT can also misrank two forms, as r²SCAN puts rutile above anatase, and hcp Co above bcc.", "In a wide-gap oxide of Ti, V, Nb, Ta, Mo or W, the gap in r²SCAN is typically 0 to 15% below the measured edge of absorption, by our tests."], "caution": "The crystal's structure or ground state is in some doubt; see the notes after the results.", "values": {"filled_shells": {"Zr 4d": {"electrons_per_atom": 1.7, "centre_eV": -3.57, "lower_mark_eV": -5.2, "upper_mark_eV": -1.3}, "Mo 4d": {"electrons_per_atom": 3.4, "centre_eV": -3.93, "lower_mark_eV": -5.1, "upper_mark_eV": -2.3}, "O 2p": {"electrons_per_atom": 4.8, "centre_eV": -2.27, "lower_mark_eV": -4.7, "upper_mark_eV": -0.4}}, "shares_within_0.3_eV_of_the_valence_band_top_percent": {"O 2p": 97, "Mo 4d": 1, "the rest": 2}, "shares_within_0.3_eV_of_the_conduction_band_bottom_percent": {"Mo 4d": 57, "O 2p": 27, "Zr 4d": 11, "the rest": 5}, "shares_of_the_highest_filled_state_percent": {"O 2p": 98, "the rest": 1}, "shares_of_the_lowest_empty_state_percent": {"Mo 4d": 58, "O 2p": 22, "Zr 4d": 13, "the rest": 7}}, "structure": {"cell": {"a": 16.335, "b": 11.289, "c": 5.014, "beta": 103.74}, "sites": [["Na", "8f", 0.1625, 0.12, 0.407], ["Zr", "4e", 0, 0.3742, 0.25], ["Mo", "4e", 0, 0.8562, 0.25], ["Mo", "8f", 0.1633, 0.3933, 0.8945], ["O", "8f", 0.0493, 0.23, 0.5222], ["O", "8f", 0.0731, 0.462, 0.624], ["O", "8f", 0.0785, 0.0561, 0.9461], ["O", "8f", 0.103, 0.3092, 0.0868], ["O", "8f", 0.2184, 0.2957, 0.7441], ["O", "8f", 0.2323, 0.4705, 0.1626]], "relaxed_in": "r²SCAN", "starting_structure": "a calculated one from the Materials Project"}, "ground_state": {"method": "r²SCAN", "program": "our DFT code", "energy_above_hull_meV_per_atom": 7, "magnetic_order": "none"}, "notes_on_the_results": {"notes": ["The remaining notes are on the crystal's structure and ground state.", "The crystal's relaxation moved far from the starting structure.", "The crystal lies 7 meV per atom above another structure of this formula, one built by analogy with a form of Na₂ThMo₃O₁₂, in space group C2/c too but with its atoms arranged differently."]}, "run_times": {"this_property": ["Our DFT code, r²SCAN single point with density of states (36 atoms, 45 k-points, 432-point k-mesh for the density of states): 68 s on 16 vCPUs (AMD EPYC)."]}}